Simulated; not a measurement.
{"series": "Au on Si's site in different crystals, at a charge of −1, as a scatterer of heat", "what_changes": "the host, in order of its own conductivity", "about": "These values are gathered from the members' own records, and the series may have further members that aren't given here. A pair of members is compared in the methods that have both. The methods disagree on it if two put it in opposite orders, each by more than any stated margin, and it's otherwise too close to tell if one is within that margin. Signs are counted likewise. A percentage is null where the mean size is within the margin. Agreement between methods doesn't show that they're right.", "quantities": [{"quantity": "the thermal resistivity that 1e20 defects per cm³ add at 300 K, in m K/kW", "methods_and_checks": ["Each value is from VASP's force constants in that method, our T-matrix for one defect, and phono3py's Boltzmann equation, with our own sum over the three lowest branches. HSE06 and PBEsol take part of their force constants from r²SCAN, so the three aren't independent. Scattering by free carriers is left out, and for dopants that give them the measured added resistivity is typically four times r²SCAN's. For other impurities r²SCAN's is typically off by a factor of 1.6, either way. Both missed our pass mark of 1.5. Defects nearly always lower the conductivity, so the tally of signs says little here."], "members": [{"member": "ordered SiGe", "note": "It's rough in r²SCAN and HSE06, for a reason that its own record gives.", "r²SCAN": 25.8, "HSE06": 24.5}, {"member": "Si", "note": "It's rough in every method, for a reason that its own record gives.", "r²SCAN": 17.8, "HSE06": 17.9, "PBEsol": 21.3}, {"member": "4H-SiC", "note": "It's rough in r²SCAN and HSE06, for a reason that its own record gives. It's at 2b (0.3333, 0.6667, 0.25).", "r²SCAN": 9.12, "HSE06": 7.83}], "agreement": {"all methods": {"on_each_member's_sign": {"agree": 3, "disagree": 0}, "on_each_pair's_order": {"agree": 3, "disagree": 0}}, "HSE06 against r²SCAN": {"on_each_member's_sign": {"agree": 3, "disagree": 0}, "on_each_pair's_order": {"agree": 3, "disagree": 0}, "mean_difference": -0.83, "mean_absolute_difference_as_percent_of_the_mean_size": 5.1, "mean_absolute_difference_in_changes_between_members_as_percent_of_their_mean_size": 8.4}}}, {"quantity": "the fall in the conductivity, as a mean over directions, at 300 K with 1e20 defects per cm³, in per cent", "methods_and_checks": ["Each value is from VASP's force constants in that method, our T-matrix for one defect, and phono3py's Boltzmann equation, with our own sum over the three lowest branches. HSE06 and PBEsol take part of their force constants from r²SCAN, so the three aren't independent. Scattering by free carriers is left out, and for dopants that give them the measured added resistivity is typically four times r²SCAN's. For other impurities r²SCAN's is typically off by a factor of 1.6, either way. Both missed our pass mark of 1.5. Defects nearly always lower the conductivity, so the tally of signs says little here."], "members": [{"member": "ordered SiGe", "note": "It's rough in r²SCAN and HSE06, for a reason that its own record gives.", "r²SCAN": 76.7, "HSE06": 76.6}, {"member": "Si", "note": "It's rough in every method, for a reason that its own record gives.", "r²SCAN": 73.9, "HSE06": 75.0, "PBEsol": 73.0}, {"member": "4H-SiC", "note": "It's rough in r²SCAN and HSE06, for a reason that its own record gives. It's at 2b (0.3333, 0.6667, 0.25).", "r²SCAN": 79.0, "HSE06": 78.0}], "agreement": {"margin": 1.0, "all methods": {"on_each_member's_sign": {"agree": 3, "disagree": 0}, "on_each_pair's_order": {"agree": 3, "disagree": 0}}, "HSE06 against r²SCAN": {"on_each_member's_sign": {"agree": 3, "disagree": 0}, "on_each_pair's_order": {"agree": 3, "disagree": 0}, "mean_difference": 0.0, "mean_absolute_difference_as_percent_of_the_mean_size": 1.0, "mean_absolute_difference_in_changes_between_members_as_percent_of_their_mean_size": 41.2}}}, {"quantity": "the guest's mean stiffness against being moved alone, as a change in per cent from that of the atom that it replaces", "methods_and_checks": ["Each value is from VASP's force constants in that method, our T-matrix for one defect, and phono3py's Boltzmann equation, with our own sum over the three lowest branches. HSE06 and PBEsol take part of their force constants from r²SCAN, so the three aren't independent. Scattering by free carriers is left out, and for dopants that give them the measured added resistivity is typically four times r²SCAN's. For other impurities r²SCAN's is typically off by a factor of 1.6, either way. Both missed our pass mark of 1.5."], "members": [{"member": "ordered SiGe", "note": "It's rough in r²SCAN and HSE06, for a reason that its own record gives.", "r²SCAN": -25.0, "HSE06": -25.0}, {"member": "Si", "note": "It's rough in every method, for a reason that its own record gives.", "r²SCAN": -22.0, "HSE06": -23.0, "PBEsol": -18.0}, {"member": "4H-SiC", "note": "It's rough in r²SCAN and HSE06, for a reason that its own record gives. It's at 2b (0.3333, 0.6667, 0.25).", "r²SCAN": -55.0, "HSE06": -53.0}], "agreement": {"margin": 2.0, "all methods": {"on_each_member's_sign": {"agree": 3, "disagree": 0}, "on_each_pair's_order": {"agree": 2, "disagree": 0, "too_close_to_tell": 1}}, "HSE06 against r²SCAN": {"on_each_member's_sign": {"agree": 3, "disagree": 0}, "on_each_pair's_order": {"agree": 2, "disagree": 0, "too_close_to_tell": 1}, "mean_difference": 0.333, "mean_absolute_difference_as_percent_of_the_mean_size": 2.9, "mean_absolute_difference_in_changes_between_members_as_percent_of_their_mean_size": 9.1}}}]}